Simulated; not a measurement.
{"formula": "MgTiRhZn", "space_group": "P4mm", "property": "relaxed structure and formation energy", "method": {"name": "r²SCAN", "program": "dft", "known_error": "On alloys and other crystals with few anions or none in our tests, it missed measured formation enthalpies by 0.05 eV per atom and volumes by 1.5% on average. Its competing phases and elements may have used any of our builds. Put on one zero, their energies agreed within 0.13 meV per atom in nine of ten, but about one magnetic run in fifty ended in another state."}, "notes": ["A learned potential took the relaxation's first steps, and DFT finished it. No distortion of lower symmetry was looked for, except any that an order of spins or orbitals brings, so the crystal may be unstable against one.", "The hull is built from a list of measured and predicted phases of these elements, in the same method. Most of those were relaxed by a learned potential and then loosely by DFT, which in a few left the potential's cell as it was.", "In our tests the cohesive energies of 22 transition metals missed by 0.4 eV per atom on average, and a compound carries its elements' errors in proportion.", "The states at the Fermi level are averaged over about 0.1 eV.", "The formation energy is relative to hcp Mg, ω-Ti (lower in r²SCAN than its usual form), fcc Rh and hcp Zn.", "Our list of phases has no other structure of this formula, so none was compared."], "values": {"formation_energy_eV_per_atom": -0.504, "energy_above_hull_meV_per_atom": 26, "cohesive_energy_eV_per_atom": 3.83, "band_gap_eV": 0.0, "states_at_fermi_level_per_eV_per_atom": 0.54, "unenhanced_sommerfeld_coefficient_mJ_per_K2_per_mol_of_atoms": 1.28, "density_g_per_cm3": 6.35, "volume_Å3_per_atom": 15.73, "magnetic_order": "none", "dimensions_of_bonding": 3, "is_polar": true, "nearest_neighbours_Å": {"Ti–Rh": 2.56, "Ti–Zn": 2.73, "Mg–Zn": 2.83}, "neighbours": {"Mg": "4 Zn at 2.83 Å, 4 Rh at 2.84 Å, 1 Ti at 3.09 Å and 4 Mg at 3.12 Å", "Ti": "4 Rh at 2.56 Å, 4 Zn at 2.73 Å, 1 Mg at 3.09 Å and 4 Ti at 3.12 Å", "Rh": "4 Ti at 2.56 Å, 4 Mg at 2.84 Å, 1 Zn at 2.91 Å and 4 Rh at 3.12 Å", "Zn": "4 Ti at 2.73 Å, 4 Mg at 2.83 Å, 1 Rh at 2.91 Å and 4 Zn at 3.12 Å"}, "lowest_mixture_of_other_formulas": [{"formula": "MgTiRh2", "space_group": "P4/mmm", "share_of_atoms": 0.441, "formation_energy_eV_per_atom": -0.838, "structure_is_from": "OQMD"}, {"formula": "TiZn2", "space_group": "P6_3/mmc", "share_of_atoms": 0.375, "formation_energy_eV_per_atom": -0.29, "structure_is_from": "the Materials Project"}, {"formula": "Mg44Rh7", "space_group": "F-43m", "share_of_atoms": 0.162, "formation_energy_eV_per_atom": -0.228, "structure_is_from": "the Materials Project"}, {"formula": "Ti2Rh", "space_group": "I4/mmm", "share_of_atoms": 0.022, "formation_energy_eV_per_atom": -0.667, "structure_is_from": "the Materials Project"}], "energy_above_that_mixture_meV_per_atom": 26}, "structure": {"cell": {"a": 3.119, "c": 6.469}, "sites": [["Mg", "1a", 0, 0, 0], ["Ti", "1a", 0, 0, 0.4773], ["Rh", "1b", 0.5, 0.5, 0.2772], ["Zn", "1b", 0.5, 0.5, 0.7265]], "relaxed_in": "r²SCAN", "before_relaxation": {"source": "a calculated one from the Alexandria database", "space_group": "P4mm", "cell": {"a": 3.165, "c": 6.43}, "sites": [["Mg", "1a", 0, 0, 0], ["Ti", "1a", 0, 0, 0.4755], ["Rh", "1b", 0.5, 0.5, 0.2775], ["Zn", "1b", 0.5, 0.5, 0.7266]]}}, "notes_on_the_results": {"notes": ["No lower state came from starting with parallel or opposed spins."]}, "run_times": {"relaxation_and_ground_state": ["The learned potential PET-MAD, first guess at the structure, which DFT may not use (4 atoms): 21 s on 4 vCPUs (AMD EPYC).", "r²SCAN single point, 10 runs: from 5 s (4 atoms, 512 k-points, light settings) to 19 s (8 atoms, 256 k-points, spin-polarised, light settings) on 4 vCPUs (AMD EPYC), summing to 1.8 min.", "r²SCAN relaxation (4 atoms, 576 k-points, 5 steps): 14 s on 4 vCPUs (AMD EPYC).", "r²SCAN relaxation (4 atoms, 3,150 k-points, 6 steps): 14 s on 16 vCPUs (AMD EPYC).", "r²SCAN single point with band energies (4 atoms, 648 k-points, bands at 306 k-points): 15 s on 4 vCPUs (AMD EPYC).", "Together these used 14 vCPU-minutes."]}}